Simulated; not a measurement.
{"formula": "Pb3Zn3WO6(PO4)2", "space_group": "P321", "property": "band gap", "method": {"name": "HSE06, without phonons or spin–orbit coupling, but for the values that name the coupling", "program": "dft"}, "notes": ["HSE06's band edges were sought on its k-mesh, at points where the ground state's bands lie at or near their edges, and where its own levels pointed to a narrower gap. So a place that symmetry doesn't fix is usually taken from those bands, and is only rough.", "The change that spin–orbit coupling makes to the gap is from HSE06 made self-consistent with it.", "Coordinates of k are in the reciprocal axes of the conventional cell."], "values": {"band_gap_eV": 4.54, "gap_type": "indirect", "valence_top_at": "near k = (0, 0, 0.14)", "conduction_bottom_at": "Γ", "least_direct_gap_eV": 4.57, "least_direct_gap_at": "near k = (0, 0, 0.02)", "band_gap_with_spin_orbit_eV": 4.36, "least_direct_gap_with_spin_orbit_eV": 4.44}, "structure": {"cell": {"a": 8.413, "c": 5.159}, "sites": [["Pb", "3e", 0.4042, 0, 0], ["Zn", "3f", 0.7481, 0, 0.5], ["W", "1a", 0, 0, 0], ["P", "2d", "1/3", "2/3", 0.5523], ["O", "2d", "1/3", "2/3", 0.2574], ["O", "6g", 0.0901, 0.2145, 0.2143], ["O", "6g", 0.1963, 0.7207, 0.6683]], "relaxed_in": "r²SCAN", "starting_structure": "a measured one from the Crystallography Open Database"}, "ground_state": {"method": "r²SCAN", "program": "dft", "energy_above_hull_meV_per_atom": 0, "band_gap_eV": 3.61, "band_gap_with_spin_orbit_eV": 3.46, "magnetic_order": "none"}, "notes_on_the_results": {"notes": ["At their nearest, the two edges' k-points lie 0.17 Å⁻¹ apart."], "on_the_method": {"known_error": "In our tests on 35 oxides of early transition metals to which it gave over 4 eV, HSE06's gap was always wider than the measured one, mostly an edge of absorption, by 1.0 eV on average."}}, "run_times": {"this_property": ["HSE06 single point with band energies, 2 runs (23 atoms): 48 s (16 k-points, bands at 4 k-points) and 69 s (36 k-points, bands at 7 k-points) on 16 vCPUs (AMD EPYC).", "HSE06+SOC single point with band energies (23 atoms, 16 k-points, bands at 4 k-points): 4.3 min on 32 vCPUs (AMD EPYC).", "Together these used 2.8 vCPU-hours."]}}